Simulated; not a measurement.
{"step": "cyclo[CH(SiH3)CHCHCHCH]* → cyclo[CH(SiH2)CHCHCHCH]* + H*", "face": "C49-TiSi₂(021)", "about": "Part of a network of reactions for the thermal atomic layer deposition of TiSi2 on itself. The slab was cut from the crystal at rev-vdW-DF2's lattice (a = 3.537, b = 13.585, c = 3.572 Å), and is 8.6 Å thick, with its lowest 56% of atoms held and Si outermost. In rev-vdW-DF2 it had the lowest surface energy, by only 0.1%, of 34 endings of 9 low-index faces that aren't polar, each in its smallest cell, at chemical potentials midway between those of the film's equilibria with its two neighbouring solids. In rev-vdW-DF2's tests of this slab with Cl, CO and an adatom, a finer k-mesh than the energies' moved an energy of adsorption by up to 0.010 eV (0.7%), a wider cell (where the site was the same) by 0.01 eV (0.8%), and more held layers by 0.04 eV (3.3%), where the percentages are of those energies' mean size. By rev-vdW-DF2's static energies this ending would take up more Si even at the film's Si-poor limit, so a lone fragment here binds to a face that would probably be partly covered. The solid TiSi2 of a cycle's reactions is the usual form, against which this one's static energy is -0.015 eV an atom in rev-vdW-DF2. The film is taken to be this form of the crystal, though it may grow in another, or be amorphous.", "method": "Plane-wave PAW DFT in our DFT code. rev-vdW-DF2 made the structures and vibrations, from starts that learned potentials proposed, and r²SCAN+rVV10, optB88-vdW and RPBE are single points on those structures. optB88-vdW is close kin to rev-vdW-DF2, so their agreement shows little, and RPBE has no dispersion, so it binds large fragments too weakly. A star marks what is adsorbed. Each fragment is alone in its cell on a clean face, where a film that grows is crowded and rough. Energies are electronic, with no zero-point energy unless they say so. The slab is Ti30Si60, with its lowest 50 atoms held, in a cell of 1.36 nm² by 25 Å, with a dipole correction. Its k-mesh is 2×2 shifted for structures and 3×3 for energies, which are extrapolated from a Gaussian smearing of 0.2 eV. Each energy had a search for lower electronic states. rev-vdW-DF2's also tested for a magnet, and the other methods have spin only where it found one. Wavenumbers are with the slab held still, so by the reduced mass the stretch of a bond to one of its atoms is too low, by up to about half where that atom is much the lighter. Reactants and products are each at their lowest found, and apart, from runs that aren't among those timed here. For a metal complex that any cycle doses, a whole silane, H2, O2, O3 and N2O, that is only among the forms in which it lands from the gas. Free molecules and solids were relaxed in rev-vdW-DF2 too, in cells and meshes of their own, and each method has one cutoff for them and the slab. Atoms count as bonded within 1.22 times the sum of their covalent radii plus 0.1 Å, and hollows of different stacking aren't told apart.", "search": "The learned potential PET-MAD began 18 scans and 40 guesses with the bonds half made, and refined the lowest, which it also tried at 24 other places. Another learned potential climbed from 32 copies of the lowest tops. DFT tried 2 of the lowest paths, and a lower one may exist. Moves between sites and conformers are taken to be faster than the step. One calculator jumped between all these structures, which is the likely cause of any warning on its trajectory's energy.", "known_errors": ["Against 15 barriers of small molecules on Ru, Rh, Ir and NiAl, derived from measurements (three are those of functionals that match molecular beams, one of them RPBE), the mean absolute error was 0.41 eV (46% of the mean size) in rev-vdW-DF2, 0.50 (55%) in r²SCAN+rVV10, 0.35 (39%) in optB88-vdW and 0.16 (18%) in RPBE. On average rev-vdW-DF2 put the 7 from the gas 0.56 eV (77%) too low, the 5 splittings on the surface 0.29 eV (31%) too low and the 3 recombinations 0.28 eV (22%) too high. In rev-vdW-DF2, 29 differences between them of over 0.2 eV (0.87 on average) were 58% off, and 86% had the right sign. So rev-vdW-DF2 missed our pass mark (0.2 eV and 25%, with differences under 50% off and 85% right in sign). RPBE met it. Trends between faces are barely tested. No measured case had a halogen, a precursor or a large ligand, or was on Mo or a silicide.", "A random 162 steps were searched again on PET-MAD alone, about three times as hard and from another seed. In rev-vdW-DF2 its top was over 0.1 eV lower (about 14% of a typical barrier) in 24, and that much higher in 11. Only 10 of the lower ones were converged saddles that lead to the products, and those were at most 0.5 eV lower.", "As a test of the program alone, VASP made r²SCAN+rVV10 single points on the same structures for 1099 steps of smaller fragments without spin. Its barriers differed from our DFT code's by a mean 0.004 eV (0.6% of their mean size), and by at most 0.03."], "outcome": "The top is a saddle that was converged on DFT's forces, with a negative curvature along its mode. DFT relaxations from its two sides gave the structures before and after it. Those could stop at 0.05 eV/Å, so either may be a shelf and no true minimum.", "top_above_the_reactants_eV": {"rev-vdW-DF2": 0.4, "r²SCAN+rVV10": 0.52, "optB88-vdW": 0.33, "RPBE": 0.37, "range": "0.19 eV, 47% of their mean size (0.19 eV without RPBE)"}, "top_above_the_free_molecule_eV": {"rev-vdW-DF2": -1.34, "r²SCAN+rVV10": -1.46, "optB88-vdW": -1.16, "RPBE": 0.25, "range": "1.71 eV, 162% of their mean size (0.30 eV without RPBE)", "signs": "differ, but only by RPBE's"}, "reaction_energy_eV": {"rev-vdW-DF2": -0.05, "r²SCAN+rVV10": -0.09, "optB88-vdW": -0.05, "RPBE": -0.08, "range": "0.04 eV, of values near zero (0.04 eV without RPBE)", "signs": "agree"}, "rates": {"about": "By transition-state theory, at kT/h over the highest in free energy of the top and the two sides, with no tunnelling, diffusion or count of equivalent paths. Where two fragments meet, a constant is per site, and is to be multiplied by both coverages. The adsorbate's atoms vibrate harmonically on a rigid slab, with imaginary modes and those under 50 cm⁻¹ raised to that, which understates the entropy of what is loosely bound.", "°C": [200, 300, 400], "forward": {"rev-vdW-DF2_zero_point_change_to_the_top_eV": -0.02, "rev-vdW-DF2_prefactor_over_the_top_at_300_°C_per_s": "3.6e+13", "log10_rate_constant_per_s": {"rev-vdW-DF2": [9.4, 10.2, 10.8], "r²SCAN+rVV10": [8.1, 9.1, 9.9], "optB88-vdW": [10.1, 10.8, 11.3], "RPBE": [9.8, 10.5, 11.0], "range": [2.0, 1.7, 1.4], "range_without_RPBE": [2.0, 1.7, 1.4]}}, "backward": {"rev-vdW-DF2_zero_point_change_to_the_top_eV": 0.01, "rev-vdW-DF2_prefactor_over_the_top_at_300_°C_per_s": "2.0e+13", "log10_rate_constant_per_s": {"rev-vdW-DF2": [8.4, 9.3, 9.9], "r²SCAN+rVV10": [6.6, 7.8, 8.7], "optB88-vdW": [9.0, 9.8, 10.4], "RPBE": [8.4, 9.3, 9.9], "range": [2.4, 2.0, 1.7], "range_without_RPBE": [2.4, 2.0, 1.7]}}, "from_the_gas": {"about": "Of an ideal gas that is trapped at every collision, and then either leaves or takes this step, on 15 sites a nm².", "collisions_per_site_and_s_at_10_Pa": [8200.0, 7500.0, 6900.0], "log10_chance_per_collision": {"rev-vdW-DF2": [0.0, 0.0, 0.0], "r²SCAN+rVV10": [0.0, 0.0, 0.0], "optB88-vdW": [0.0, 0.0, 0.0], "RPBE": [-9.5, -9.1, -8.7], "range": [9.5, 9.1, 8.7], "range_without_RPBE": [0.0, 0.0, 0.0]}}}, "in_rev-vdW-DF2": {"apart": {"cyclo[CH(SiH3)CHCHCHCH]*": "Si to 1 Si and 2 Ti; H to 1 Ti (×2); C to 1 Si (×4)", "H*": "H to 1 Si", "cyclo[CH(SiH2)CHCHCHCH]*": "Si to 1 Si and 2 Ti; H to 1 Ti; C to 1 Si (×4)"}, "along_the_path": {"before": {"eV_against_the_top_on_the_structures_mesh": -0.25, "parting_Si1–H4_Å": 1.67, "bonded": "Si to 1 Si and 2 Ti; H to 1 Ti (×2); C to 1 Si (×2)"}, "top": {"eV_against_the_top_on_the_structures_mesh": 0.0, "parting_Si1–H4_Å": 2.22, "bonded": "Si to 1 Si and 2 Ti; H to 1 Ti; H to 1 Si and 1 Ti; C to 1 Si (×2)"}, "after": {"eV_against_the_top_on_the_structures_mesh": 0.0, "parting_Si1–H4_Å": 2.58, "bonded": "Si to 1 Si and 2 Ti; H to 1 Ti; H to 1 Si and 1 Ti; C to 1 Si (×2)"}}, "at_the_top": {"bonds_to_the_slab_Å": {"Si1–Si(s)": [2.45], "Si1–Ti(s)": [2.73, 2.79], "H2–Ti(s)": [1.91], "H4–Ti(s)": [1.8], "H4–Si(s)": [1.82], "C7–Si(s)": [2.0], "C13–Si(s)": [1.99]}, "own_bonds_Å": {"Si1–H2": 1.61, "Si1–H3": 1.51, "Si1–C5": 1.9, "C5–C7": 1.54, "C7–C9": 1.49, "C9–C11": 1.36, "C5–C13": 1.55, "C11–C13": 1.5}, "bader_charge_e": -1.75, "bader_charges_e": {"Si1": 1.64, "C5": -0.6, "C7": -0.51, "C9": -0.06, "C11": -0.07, "C13": -0.53}, "work_function_eV": {"clean": 4.95, "with_it": 4.4}, "d_band_centre_of_the_bonded_atoms_when_clean_eV": 1.01, "largest_move_of_a_slab_atom_Å": 0.32, "wavenumbers_cm-1": "210i 119 156 170 216 237 310 360 388 446 507 599 612 709 720 739 744 764 797 893 919 929 965 1015 1039 1044 1075 1125 1162 1222 1229 1247 1298 1514 1521 1551 2024 2880 2949 2966 3078 3099", "structure_Å": "Si1 0.00 0.00 1.14; H2 1.20 -1.04 0.88; H3 0.59 0.75 2.32; H4 -2.02 0.65 0.48; C5 -1.14 -1.28 1.96; H6 -0.96 -1.11 3.04; C7 -2.66 -1.22 1.75; H8 -3.15 -0.43 2.34; C9 -3.06 -2.61 2.14; H10 -4.07 -2.88 2.44; C11 -2.00 -3.45 2.11; H12 -2.03 -4.51 2.39; C13 -0.76 -2.75 1.67; H14 0.16 -3.06 2.19; Ti(s) 1.41 -0.94 -1.01; Ti(s) -1.24 1.29 -1.01; Si(s) 1.30 1.68 -0.08; Si(s) -3.05 -0.71 -0.15; Si(s) -0.43 -3.09 -0.26"}}, "run_times": ["a search for a fragment's poses with the learned potential PET-MAD (104 atoms): 1,264 s on 16 vCPUs (AMD EPYC).", "a search for a step's saddles with the learned potential PET-MAD (104 atoms): 635 s on 16 vCPUs (AMD EPYC).", "rev-vdW-DF2 search for a saddle and its ends in our DFT code, with the learned potential PET-MAD choosing the steps (104 atoms): 344 s on 16 vCPUs (AMD EPYC).", "rev-vdW-DF2 relaxation of a slab in our DFT code (90 atoms): 52 s on 16 vCPUs (Intel Xeon).", "rev-vdW-DF2 single point on a slab in our DFT code, with a search for lower electronic states, 3 runs (90 to 104 atoms): 31 to 330 s each on 16 vCPUs (AMD EPYC, Intel Xeon).", "r²SCAN+rVV10 single point on a slab in our DFT code, with a search for lower electronic states, 2 runs (90 to 104 atoms): 119 to 225 s each on 16 vCPUs (AMD EPYC).", "optB88-vdW single point on a slab in our DFT code, with a search for lower electronic states, 2 runs (90 to 104 atoms): 33 to 82 s each on 16 vCPUs (AMD EPYC, Intel Xeon).", "RPBE single point on a slab in our DFT code, with a search for lower electronic states, 2 runs (90 to 104 atoms): 38 to 44 s each on 16 vCPUs (AMD EPYC).", "searches for saddles and their ends with a learned potential, and not DFT (104 atoms): 33 s on one shared H100.", "rev-vdW-DF2 force constants of an adsorbate by finite differences in our DFT code, 3 runs (104 atoms): 405 to 550 s each on 16 vCPUs (AMD EPYC)."]}